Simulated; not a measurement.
{"formula": "SrCuSn3", "space_group": "I4mm", "property": "orbital make-up of the electronic states", "method": {"name": "r²SCAN, with Löwdin's projections of the states", "program": "our DFT code", "known_error": "In our tests on 61 crystals, our DFT code and VASP agreed within 0.05 eV on a centre and 1 point on a share nine times in ten, but another choice of orbitals often changes a share by 10 to 60% of itself, and typically moves a centre by 0.1 eV, or by 0.3 for an early metal's d and 0.7 for a metal's p."}, "notes": ["Our DFT code projects the states on free atoms' orbitals, made orthogonal by Löwdin's method, and our own script averages over energy, so counts and shares are approximate.", "A shell's centre is the mean energy of the middle 80% of its filled states, over all its element's atoms, and its marks are the means around their 10% and 90% points. Its count includes its share of the bonds, so a formally empty shell has one too.", "Energies are from the Fermi level, and states are counted down to −12 eV, or −17 for Sn 5s and Sn 5p. A shell may have gaps between its marks, so its centre is a mean and needn't be a level. Weight in a distant band can pull a mark far out, and the centre too.", "Densities of states are of both spins, and are converged to about 5%, except beside narrow peaks and in dips. Those at the Fermi level are averaged over about 0.1 eV, so beside a steep edge they take in its tail.", "The rest of the states lies in shells that aren't named, such as most elements' outer s, or in no orbital, as between the atoms. Most metals' empty p shells aren't projected on, so their neighbours' counts and shares take in part of that weight.", "The empty d shell of Sr is projected on for the shares, and not for the counts.", "The d shell of Sr is wide enough to take in part of the neighbours' states, so its weight at the Fermi level can be too high.", "These states are calculated without spin–orbit coupling, which would split Sn 5p.", "The remaining notes are on the crystal's structure and ground state.", "r²SCAN puts grey tin, the reference for Sn, about 0.1 eV per atom too far below white tin, the metal (against the real difference in Mehl et al., arXiv:2010.07168). So a metal's formation energy can be about 0.1 eV too high for each Sn atom, as our fit to measured intermetallics also finds, with a wide scatter. That changes its energy above the hull only where elemental Sn is a competing phase."], "structure": {"cell": {"a": 4.873, "c": 10.909}, "sites": [["Sr", "2a", 0, 0, 0], ["Cu", "2a", 0, 0, 0.3496], ["Sn", "2a", 0, 0, 0.5852], ["Sn", "4b", 0, 0.5, 0.25]], "relaxed_in": "r²SCAN", "starting_structure": "a calculated one from the Open Quantum Materials Database"}, "values": {"filled_shells": {"Cu 3d": {"electrons_per_atom": 9.7, "centre_eV": -3.67, "lower_mark_eV": -4.2, "upper_mark_eV": -2.8}, "Sn 5s": {"electrons_per_atom": 1.6, "centre_eV": -7.38, "lower_mark_eV": -10.2, "upper_mark_eV": -2.3}, "Sn 5p": {"electrons_per_atom": 2.9, "centre_eV": -3.16, "lower_mark_eV": -7.5, "upper_mark_eV": -0.8}}, "states_at_the_fermi_level_per_eV_per_atom": 0.26, "mean_states_per_eV_per_atom_in_ranges_from_the_fermi_level": {"−1.5 to 0 eV": 0.35, "−0.3 to 0 eV": 0.24, "0 to 0.3 eV": 0.26, "0 to 1.5 eV": 0.46}, "shares_at_the_fermi_level_percent": {"Sn 5p": 60, "Sn 5s": 13, "Sr 4d": 11, "Cu 3d": 5, "the rest": 10}, "states_at_the_fermi_level_per_eV_per_atom_of_its_element": {"Sr 4d": 0.15, "Cu 3d": 0.069, "Sn 5s": 0.057, "Sn 5p": 0.26}}, "ground_state": {"method": "r²SCAN", "program": "our DFT code", "energy_above_hull_meV_per_atom": 36, "magnetic_order": "none"}, "notes_on_the_results": {"notes": ["Within 1.5 eV of the Fermi level the density of states, per eV and atom and averaged over about 0.1 eV, is highest (0.77) at +0.85 eV. It stays above half of that from +0.48 to +1.18 eV. Within 1.5 eV of the Fermi level it is lowest (0.24) at −0.15 eV.", "The remaining notes are on the crystal's structure and ground state.", "Another structure of this formula, one from Alexandria in space group Cmcm, lies 27 meV per atom below the crystal."]}, "run_times": {"this_property": ["Our DFT code, r²SCAN single point with density of states, 2 runs (5 atoms, 8×8×8 k-mesh, 15×15×15 k-mesh for the density of states): 65 s each on 4 vCPUs (AMD EPYC).", "Of these, the runs added for the analysis of the shells (methods run: r²SCAN) used 4.3 vCPU-minutes.", "Of these, the runs added for the analysis of the Fermi level (methods run: r²SCAN) used 4.3 vCPU-minutes.", "A calculation may also rest on runs that weren't added for it."]}}